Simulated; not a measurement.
{"formula": "Nb3In", "space_group": "Cmcm", "property": "orbital make-up of the electronic states", "method": {"name": "r²SCAN, with Löwdin's projections of the states", "program": "our DFT code", "known_error": "In our tests on 61 crystals, our DFT code and VASP agreed within 0.05 eV on a centre and 1 point on a share nine times in ten, but another choice of orbitals often changes a share by 10 to 60% of itself, and typically moves a centre by 0.1 eV, or by 0.3 for an early metal's d and 0.7 for a metal's p."}, "notes": ["Our DFT code projects the states on free atoms' orbitals, made orthogonal by Löwdin's method, and our own script averages over energy, so counts and shares are approximate.", "A shell's centre is the mean energy of the middle 80% of its filled states, over all its element's atoms, and its marks are the means around their 10% and 90% points. Its count includes its share of the bonds, so a formally empty shell has one too.", "Energies are from the Fermi level, and states are counted down to −17 eV. A shell may have gaps between its marks, so its centre is a mean and needn't be a level. Weight in a distant band can pull a mark far out, and the centre too.", "Densities of states are of both spins, and are converged to about 5%, except beside narrow peaks and in dips. Those at the Fermi level are averaged over about 0.1 eV, so beside a steep edge they take in its tail.", "The rest of the states lies in shells that aren't named, such as most elements' outer s, or in no orbital, as between the atoms. Most metals' empty p shells aren't projected on, so their neighbours' counts and shares take in part of that weight.", "These states are calculated without spin–orbit coupling, which would split In 5p."], "structure": {"cell": {"a": 6.373, "b": 9.783, "c": 4.808}, "sites": [["Nb", "4c", 0, 0.1319, 0.25], ["Nb", "8g", 0.2459, 0.8937, 0.25], ["In", "4c", 0, 0.6488, 0.25]], "relaxed_in": "r²SCAN", "starting_structure": "a calculated one from the Alexandria database"}, "values": {"filled_shells": {"Nb 4d": {"electrons_per_atom": 4.2, "centre_eV": -1.78, "lower_mark_eV": -3.9, "upper_mark_eV": -0.5}, "In 5s": {"electrons_per_atom": 1.0, "centre_eV": -6.45, "lower_mark_eV": -7.6, "upper_mark_eV": -3.5}, "In 5p": {"electrons_per_atom": 2.3, "centre_eV": -2.55, "lower_mark_eV": -4.6, "upper_mark_eV": -0.6}}, "states_at_the_fermi_level_per_eV_per_atom": 0.58, "mean_states_per_eV_per_atom_in_ranges_from_the_fermi_level": {"−1.5 to 0 eV": 1.12, "−0.3 to 0 eV": 0.7, "0 to 0.3 eV": 0.67, "0 to 1.5 eV": 0.69}, "shares_at_the_fermi_level_percent": {"Nb 4d": 82, "In 5p": 9, "In 5s": 1, "the rest": 8}, "states_at_the_fermi_level_per_eV_per_atom_of_its_element": {"Nb 4d": 0.63, "In 5s": 0.019, "In 5p": 0.22}}, "ground_state": {"method": "r²SCAN", "program": "our DFT code", "energy_above_hull_meV_per_atom": 11, "magnetic_order": "none"}, "notes_on_the_results": {"notes": ["Within 1.5 eV of the Fermi level the density of states, per eV and atom and averaged over about 0.1 eV, is highest (1.59) at −1.00 eV. Within 1.5 eV of the Fermi level it is lowest (0.45) at +0.50 eV.", "The remaining notes are on the crystal's structure and ground state.", "The crystal lies 11 meV per atom above another structure of this formula, one from Alexandria in space group P4/mmm."]}, "run_times": {"this_property": ["Our DFT code, r²SCAN single point with density of states (8 atoms, 392 k-points, 2,016-point k-mesh for the density of states): 33 s on 16 vCPUs (Intel Xeon)."]}}